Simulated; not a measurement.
{"formula": "LaAgPF", "space_group": "P4/nmm", "property": "refractive index and optical absorption", "method": {"name": "r²SCAN by independent particles, moved to HSE06's gap, without excitons, local fields, phonons or spin–orbit coupling", "program": "dft", "known_error": "In our tests on 54 crystals with direct gaps over 1.2 eV, it missed the refractive index measured below the gap by 3% on average, while Abbe numbers were about a quarter too high, and absorption near the edge was often only half the measured."}, "notes": ["r²SCAN misplaces the f levels of La, so the transitions from or to them are unreliable.", "The onsets share the error of HSE06's gap. In our tests on 80 compounds of Cu or Ag, HSE06 missed the measured gap by 0.35 eV on average, and was usually too narrow.", "The remaining notes are on the crystal's structure and ground state.", "r²SCAN puts Cu's and Ag's filled d levels too high, so such a compound's gap is typically 0.6 to 1.1 eV too narrow, and can close."], "caution": "Some of these results are doubtful; see the notes after them.", "values": {"refractive_index_at_long_wavelengths": 3.51, "electronic_permittivity": 12.3, "refractive_index_at_589_nm": 3.96, "refractive_index_at_589_nm_by_polarisation": {"across c": 4.03, "along c": 3.81}, "birefringence_at_long_wavelengths": 0.641, "birefringence_at_589_nm": 0.218, "abbe_number": null, "onset_of_direct_absorption_at_1_per_μm_eV": 0.48, "onset_above_band_gap_eV": 0.08, "onset_of_direct_absorption_at_10_per_μm_eV": 2.23, "direct_absorption_at_589_nm_per_μm": 3.6, "efficiency_of_an_ideal_solar_cell_0.5_μm_thick_by_direct_absorption_percent": 9.9}, "structure": {"origin_choice": 2, "cell": {"a": 4.037, "c": 8.977}, "sites": [["La", "2c", 0.25, 0.25, 0.3208], ["Ag", "2a", 0.75, 0.25, 0], ["P", "2c", 0.25, 0.25, 0.8038], ["F", "2b", 0.75, 0.25, 0.5]], "relaxed_in": "r²SCAN", "starting_structure": "a calculated one from the Alexandria database"}, "ground_state": {"method": "r²SCAN", "program": "dft", "energy_above_hull_meV_per_atom": 8, "magnetic_order": "none"}, "notes_on_the_results": {"notes": ["Every transition is moved up by 0.16 eV, which makes the least direct gap 0.48 eV, as in HSE06. The band gap in HSE06 is 0.41 eV, and without phonons nothing is absorbed between the two.", "The transition across r²SCAN's least direct gap, at Z, is allowed: its Kane energy 2|p|²/m is 2.63 eV, as a mean over polarisations (3.9 across c and 0.00 along c). That is summed over the 2 transitions within about 0.03 eV of the lowest.", "Some polarisation reaches 1 per μm at 0.48 eV, and at 1.86 eV all of them do, a spread of 1.38 eV. By axis, it is first reached at 0.48 eV across c and 1.86 eV along c.", "Up to 7 eV, the mean ε₂, smoothed by 0.1 eV, has peaks of 3.9 at 0.7 eV, 17 at 3.2 eV and 11 at 4.3 eV.", "Light of 589 nm lies above the direct gap, so the index there is the real part of a complex one, which we haven't tested and which can change fast with the wavelength. The mean index rises by 0.5112 from 656 to 486 nm, for an Abbe number of 5.8, which doesn't count, since the crystal absorbs at or near those wavelengths.", "Sunlight (AM1.5G) offers 66.9 mA/cm² above the band gap of 0.41 eV, of which a film 500 nm thick on a mirror, with no reflection at its front, absorbs 65.7 by direct transitions. With only the radiative loss of a perfect absorber with that gap, a film's efficiency would be 9.9%."]}, "run_times": {"this_property": ["HSE06 single point with band energies, 4 runs (8 atoms, 147 k-points): from 16 s (bands at 2 k-points) to 24 s (bands at 6 k-points) on 16 vCPUs (AMD EPYC), summing to 85 s.", "HSE06 single point (8 atoms, 147 k-points): 20 s on 16 vCPUs (AMD EPYC).", "r²SCAN single point with independent-particle optics (8 atoms, 216 k-points, 96 bands, k·p interpolation between the k-points): 39 s on 4 vCPUs (AMD EPYC).", "r²SCAN single point with independent-particle optics (8 atoms, 216 k-points, 1 k-point for the optics, 35 empty bands): 13 s on 4 vCPUs (AMD EPYC).", "Together these used 31 vCPU-minutes."]}}